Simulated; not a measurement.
{"formula": "Sr2MgRhO6", "space_group": "I4/m", "property": "surface energy and band edges", "of": {"face": "(1 1 0)", "terminations": ["Sr2O2, with O at 1.69 Å beneath it as cut", "O, with MgRhO2 at 0.26 Å beneath it as cut"]}, "method": {"name": "r²SCAN on a slab, with HSE06 for the band edges that are marked so", "program": "dft", "known_error": "Magnets with a gap are untested, and on ten faces of other crystals ionisation energies were on average 0.8 eV too low in r²SCAN and 0.4 eV off in HSE06, and up to 1.7 and 1.1 too low."}, "notes": ["The slab was started in the crystal's magnetic order, and no other was tried at the face.", "The band edges are the crystal's own, and leave out the face's states in the gap, which either side may hold.", "The moments are sizes, for each element's outermost atoms, however deep those lie. Each is within a sphere whose radius is about 0.4 of its atom's shortest bond, so a change in that bond at the face changes the value by that alone.", "The cut breaks 25.8 Sr–O (2.61 to 2.98 Å), 3.2 Mg–O (2.03 Å) and 3.2 Rh–O (1.91 Å) bonds per nm², for the two new faces together.", "The slab's two sides differ, so its energy and stress are their means, and any pair of numbers is in the order of the terminations.", "The slab's atoms weren't shaken in DFT, so any distortion that orders the orbitals at the face may have been missed. In our tests with a U on six faces whose ions have a choice of orbitals, shaking lowered two surface energies, by 12 and 23%.", "The slab is bare and stoichiometric. A learned potential (PET-OMat) chose its cut and starting positions, from which r²SCAN relaxed it, with its middle held. A reconstruction may have been missed.", "The remaining notes are on the crystal's structure and ground state.", "r²SCAN can choose the wrong magnetic order, or give one to a crystal that really has none."], "caution": "Some of these results are doubtful; see the notes after them.", "structure": {"cell": {"a": 5.534, "c": 7.922}, "sites": [["Sr", "4d", 0, 0.5, 0.25], ["Mg", "2a", 0, 0, 0], ["Rh", "2b", 0, 0, 0.5], ["O", "4e", 0, 0, 0.2576], ["O", "8h", 0.2241, 0.2914, 0]], "relaxed_in": "r²SCAN", "starting_structure": "a calculated one from the Alexandria database", "slab": {"atoms": 100, "thickness_A": 19.6, "surface_cell": {"a": 7.83, "b": 7.92, "gamma": 90.0}}}, "values": {"mean_surface_energy_J_per_m2": 1.22, "ionisation_energy_eV": [4.53, 6.07], "electron_affinity_eV": [4.24, 5.78], "ionisation_energy_hse06_eV": [5.22, 6.7], "electron_affinity_hse06_eV": [4.21, 5.69], "filled_surface_states_above_valence_top_eV": 0.3, "mean_tensile_surface_stress_averaged_over_directions_N_per_m": 1.6, "outer_atoms_move_out_from_slab_middle_A": [{"O": 0.06, "Sr": -0.2}, {"O": -0.03}], "moment_within_spheres_of_topmost_atoms_μB": [{"Rh": 1.16}, {"Rh": 1.03}], "their_moment_within_spheres_in_the_crystal_μB": [{"Rh": 1.21}, {"Rh": 1.21}]}, "ground_state": {"method": "r²SCAN", "program": "dft", "energy_above_hull_meV_per_atom": 0, "magnetic_order": "antiferromagnetic"}, "notes_on_the_results": {"notes": ["Another cut of this face, which the learned potential puts about as low or lower, wasn't calculated to the end or failed a check.", "The remaining notes are on the crystal's structure and ground state.", "Without a U, the gap in r²SCAN of a compound with moments on an open d shell can be several times too narrow.", "The ground state leaves out spin–orbit coupling, which is strong on Rh, and can change or remove the moments, and with them the order and any gap."]}, "run_times": {"this_property": ["The learned potential PET-OMat, first guess at the structure, which DFT may not use (20 atoms): 10 s on 4 vCPUs (AMD EPYC).", "The learned potential PET-OMat, screening and relaxations of candidate slabs, 4 runs: from 57 s (at most 96 atoms, 1 face) to 11 min (at most 200 atoms, 7 faces) on 16 vCPUs (AMD EPYC), summing to 16 min.", "r²SCAN single point, 20 runs (spin-polarised): from 10 s (20 atoms, 180 k-points) to 20 min (100 atoms, 49 k-points, cell with vacuum) on 16 vCPUs (Intel Xeon), summing to 78 min.", "r²SCAN relaxation in a fixed cell, 8 runs (spin-polarised, cell with vacuum): from 51 s (40 atoms, 16 k-points, 6 steps) to 6.4 min (100 atoms, 12 k-points, 6 steps) on 16 vCPUs (Intel Xeon), summing to 23 min.", "HSE06 single point (20 atoms, 32 k-points, spin-polarised): 21 s on 16 vCPUs (AMD EPYC).", "r²SCAN single point with band energies, 2 runs (20 atoms, bands at 1 k-point, spin-polarised): 18 s (32 k-points) and 26 s (72 k-points) on 4 vCPUs (Intel Xeon).", "r²SCAN single point with band energies, 2 runs (100 atoms, spin-polarised, cell with vacuum): 16 min (49 k-points, bands at 16 k-points) and 17 min (18 k-points, bands at 22 k-points) on 16 vCPUs (Intel Xeon).", "HSE06 single point, 3 runs (spin-polarised, cell with vacuum): from 8.1 min (60 atoms, 6 k-points) to 13 min (60 atoms, 9 k-points) on 16 vCPUs (Intel Xeon), summing to 32 min.", "Together these used 49 vCPU-hours.", "These runs were for 4 cuts of its faces together."]}}